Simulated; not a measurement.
{"formula": "YMg5Ag2", "space_group": "Immm", "property": "electric field gradients and quadrupole couplings", "method": {"name": "r²SCAN", "program": "dft", "known_error": "In our tests on 74 crystals, 83 quadrupole couplings of various elements lay typically 10% from the measured ones, and within 25% four times in five, though small ones can be far off."}, "notes": ["The gradients are for atoms at rest. Vzz is the tensor's principal value of largest size. A coupling is the size of eQVzz/h, for the isotope's tabulated quadrupole moment Q (Stone, IAEA, INDC(NDS)-0833, 2021). A site's number counts its element's sites in the structure's order."], "caution": "Some of these results are doubtful; see the notes after them.", "structure": {"cell": {"a": 3.626, "b": 8.765, "c": 11.082}, "sites": [["Y", "2a", 0, 0, 0], ["Mg", "2d", 0.5, 0, 0.5], ["Mg", "8l", 0, 0.2046, 0.356], ["Ag", "4j", 0.5, 0, 0.2349]], "relaxed_in": "r²SCAN", "starting_structure": "a guess, made by putting other elements into a known structure and scaling its cell"}, "values": {"sites": {"Y": {"Vzz_1e21_V_per_m2": 6.48, "asymmetry": 0.5}, "Mg1": {"Vzz_1e21_V_per_m2": -1.15, "asymmetry": 0.17, "Vzz_axis": "along c (towards a neighbouring Ag)", "isotope": "25Mg", "quadrupole_coupling_size_MHz": 5.54, "highest_NQR_line_MHz": 1.65}, "Mg2": {"Vzz_1e21_V_per_m2": -0.74, "asymmetry": 0.4, "Vzz_axis": "along b", "isotope": "25Mg", "quadrupole_coupling_size_MHz": 3.57, "highest_NQR_line_MHz": 1.04}, "Ag": {"Vzz_1e21_V_per_m2": 5.65, "asymmetry": 0.7}}}, "ground_state": {"method": "r²SCAN", "program": "dft", "energy_above_hull_meV_per_atom": 25, "magnetic_order": "none"}, "notes_on_the_results": {"notes": ["At Y and Ag, a coarser mesh of k-points may change the gradient by up to a quarter, or by 0.04 × 10²¹ V/m² where it is small.", "The remaining notes are on the crystal's structure and ground state.", "The crystal's relaxation moved far from the starting structure."]}, "run_times": {"this_property": ["r²SCAN single point with electric field gradients, 2 runs (8 atoms): 6 s (1,080 k-points) and 9 s (2,304 k-points) on 16 vCPUs (AMD EPYC)."]}}